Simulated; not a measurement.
{"formula": "MoP2O8", "space_group": "P2_12_12", "property": "refractive index and optical absorption", "method": {"name": "r²SCAN+rVV10 by independent particles, moved to HSE06's gap, without excitons, local fields, phonons or spin–orbit coupling", "program": "dft", "known_error": "In our tests on 54 crystals with direct gaps over 1.2 eV, it missed the refractive index measured below the gap by 3% on average, while Abbe numbers were about a quarter too high, and absorption near the edge was often only half the measured."}, "notes": ["Local fields would lower the index and the absorption most for light polarised perpendicular to its layers. In our tests on four layered semiconductors, that index less the one within the layers was 0.2 to 0.6 too high, so a large birefringence may be half the real one, and a small one many times too small or of the wrong sign.", "The onsets share the error of HSE06's gap. In our tests on 35 oxides of early transition metals to which it gave over 4 eV, HSE06's gap was always wider than the measured one, mostly an edge of absorption, by 1.0 eV on average.", "Coordinates of k are in the reciprocal axes of the conventional cell.", "The remaining notes are on the crystal's structure and ground state.", "In a wide-gap oxide of Ti, V, Nb, Ta, Mo or W, the gap in r²SCAN+rVV10 is typically 0 to 15% below the measured edge of absorption, by our tests."], "values": {"refractive_index_at_long_wavelengths": 1.81, "electronic_permittivity": 3.26, "refractive_index_at_589_nm": 1.84, "refractive_index_at_589_nm_by_polarisation": {"along a": 1.85, "along b": 1.83, "along c": 1.83}, "birefringence_at_long_wavelengths": 0.016, "birefringence_at_589_nm": 0.018, "abbe_number": 38, "onset_of_direct_absorption_at_1_per_μm_eV": 5.27, "onset_above_band_gap_eV": 0.06, "onset_of_direct_absorption_at_10_per_μm_eV": 5.78, "direct_absorption_at_589_nm_per_μm": 0, "efficiency_of_an_ideal_solar_cell_0.5_μm_thick_by_direct_absorption_percent": 0.0}, "structure": {"cell": {"a": 4.89, "b": 7.315, "c": 7.616}, "sites": [["Mo", "2a", 0, 0, 0.2112], ["P", "4c", 0.2434, 0.8875, 0.6406], ["O", "2a", 0, 0, 0.7256], ["O", "2b", 0, 0.5, 0.2941], ["O", "4c", 0.2144, 0.8886, 0.0766], ["O", "4c", 0.2214, 0.8792, 0.4466], ["O", "4c", 0.2515, 0.2079, 0.2644]], "relaxed_in": "r²SCAN+rVV10", "starting_structure": "a calculated one from the Alexandria database"}, "ground_state": {"method": "r²SCAN+rVV10", "program": "dft", "energy_above_hull_meV_per_atom": 0, "magnetic_order": "none"}, "notes_on_the_results": {"notes": ["Every transition is moved up by 1.25 eV, which makes the least direct gap 5.27 eV, as in HSE06. The band gap in HSE06 is 5.21 eV, and without phonons nothing is absorbed between the two.", "The transition across r²SCAN+rVV10's least direct gap, at a point near k = (0.43, 0, 0.5), is weak: its Kane energy 2|p|²/m is 0.04 eV, as a mean over polarisations (0.01 along a, 0.10 along b and 0.00 along c). Several states lie at each end, and the Kane energy is summed over those at one end. The first transition at that point whose mean Kane energy is 1 eV or more lies 1.09 eV higher.", "Some polarisation reaches 1 per μm at 5.27 eV, and at 5.37 eV all of them do, a spread of 0.10 eV. By axis, it is first reached at 5.27 eV along a, 5.27 eV along b and 5.37 eV along c.", "Up to 12 eV, the mean ε₂, smoothed, has peaks of 6.2 at 6.4 eV, 3.5 at 7.1 eV, 1.9 at 9.4 eV and 3.8 at 10.4 eV."]}, "run_times": {"this_property": ["HSE06 single point with band energies (22 atoms, 24 k-points, bands at 6 k-points): 39 s on 16 vCPUs (AMD EPYC).", "r²SCAN+rVV10 single point with independent-particle optics, 2 runs (22 atoms, 60 k-points): 47 s (1 k-point for the optics, 47 empty bands) and 9.8 min (72 empty bands) on 4 vCPUs (AMD EPYC).", "Together these used 53 vCPU-minutes."]}}